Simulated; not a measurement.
{"formula": "La2O3", "space_group": "P-3m1", "property": "point defect", "of": {"defect": "Ag on La's site"}, "method": {"name": "r²SCAN supercell at one k-point, searched from several starting structures in PBEsol, corrected for its size, and set against HSE06's band edges, with the energies of the states that are stable or nearly so from a larger supercell of 120 atoms", "program": "VASP 6.6.1, with our DFT code for the band edges and the permittivity, and pydefect 0.10.1 for the correction", "known_error": "Twenty-nine levels of Ti to Cu, nearly all in tetrahedral semiconductors, were 0.2 eV from measured ones on average, but both in gaps of over 3.5 eV were 0.8 too high; formation energies were 0.5 eV off for Schottky and Frenkel pairs, nearly all in halides, and a like calculation of neutral oxygen vacancies was 0.8 eV off; those tests had no larger supercell and no 4d or 5d guest."}, "notes": ["Charges from +4 to −4 were calculated, in a supercell of 60 atoms whose images lie 10.0 Å apart. There, at one mean-value k-point, away from Γ, VASP relaxed 40 defect structures with PBEsol, and then, with r²SCAN, the best at each charge that the defect held. A relaxation stops, often at its first step in the second functional, once it is predicted to gain under 4 meV more in the first or 8 meV in the second, and that gain is counted. One that runs out of steps may have up to 50 meV left. The size correction (after Kumagai and Oba) uses a static permittivity of 26 to 27 by axis.", "The remaining notes are on the crystal's structure and ground state.", "The gap in r²SCAN is typically 20 to 30% too narrow, by our tests."], "caution": "Some of these results are doubtful; see the notes after them.", "structure": {"cell": {"a": 3.935, "c": 6.126}, "sites": [["La", "2d", "1/3", "2/3", 0.2461], ["O", "1a", 0, 0, 0], ["O", "2d", "1/3", "2/3", 0.6461]], "relaxed_in": "r²SCAN", "starting_structure": "a calculated one from the Materials Project"}, "values": {"host_band_gap_eV": 5.29, "stable_charges": [2, 0, -2, -4], "further_charges_may_be_stable": true, "transition_levels": [{"charges": "+2/0", "above_valence_band_eV": 1.19, "below_conduction_band_eV": 4.1}, {"charges": "0/-2", "above_valence_band_eV": 1.78, "below_conduction_band_eV": 3.51}, {"charges": "-2/-4", "above_valence_band_eV": 4.93, "below_conduction_band_eV": 0.36}], "formation_energy_with_fermi_level_at_valence_band_top_eV": {"+2": -0.14, "+1": 1.55, "0": 2.24, "-1": 4.15, "-2": 5.81, "-3": 10.82, "-4": 15.67}, "formation_energy_with_fermi_level_in_mid_gap_eV": 0.52, "growth_for_these_energies": {"favours_the_defect": "most", "chemical_potentials_from_elements_at_0_K_eV": {"Ag": 0.0, "La": -7.56}, "in_equilibrium_with": ["elemental Ag", "O₂ gas at 1000 K and 1 bar"]}, "capture_of_a_carrier": {"charge_before": 0, "captures": "electron", "zero_phonon_line_eV": 3.38, "relaxation_energy_eV": 1.25, "mean_phonon_energy_meV": 63, "huang_rhys_factor": 20.0, "classical_barrier_to_nonradiative_capture_eV": 0.91, "emission_peak_if_radiative_eV": 2.13, "emission_width_at_300_K_eV": 0.72}}, "ground_state": {"method": "r²SCAN", "program": "our DFT code", "energy_above_hull_meV_per_atom": 0, "magnetic_order": "none"}, "notes_on_the_results": {"notes": ["Aligned by the mean electrostatic potential, HSE06's valence-band top lies 0.69 eV below r²SCAN's, and its conduction-band bottom 0.36 eV above r²SCAN's, whose gap is 4.24 eV with the supercell's settings. Unless it is said below, a deep level stays put while those edges move, so its depth changes by that edge's shift.", "With r²SCAN, VASP also relaxed the states that are stable or nearly so in a larger supercell, of 120 atoms whose images lie 13.6 Å apart, and corrected them likewise. That changed their energies by −0.05 eV at +3, −0.09 eV at +2, −0.01 eV at +1, +0.03 eV at 0, +0.03 eV at −1, +0.05 eV at −2, +0.06 eV at −3 and +0.08 eV at −4. The results include those changes, while the structures, the relaxation that follows a capture and any other state's energy are the first cell's. Counting from the valence-band top, the first cell alone gave (+3/+2) at 0.72 eV; (+2/0) at 1.13 eV; (0/−2) at 1.77 eV; (−2/−4) at 4.92 eV. Not all of that is settled.", "The level (+2/0) takes more than one electron at once (negative U), and there the charge +1 lies 0.50 eV higher. The level (0/−2) takes more than one electron at once (negative U), and there the charge −1 lies 0.12 eV higher. The level (−2/−4) takes more than one electron at once, but there the charge −3 lies 0.08 eV higher, so near that a negative U isn't shown.", "At a charge of −2, it has 3 O at 2.31 Å, where La had 7 O at 2.37 to 2.73 Å (of which 4 O are now 2.89 to 3.18 Å away), and lies 0.3 Å off the site, and one O atom has moved 0.8 Å away from the defect's site. At a charge of 0, it has 4 O at 1.98 to 2.05 Å, where La had 7 O at 2.37 to 2.73 Å (of which 3 O are now 3.41 to 3.78 Å away), and lies 1.0 Å off the site. At a charge of −4, it has 7 O at 2.81 to 3.25 Å and 3 La at 3.25 Å, where La had 7 O at 2.37 to 2.73 Å (of which 1 O is now 3.79 Å away), and lies 0.5 Å off the site, and one O atom has moved 0.8 Å away from the defect's site. At a charge of +2, it has 4 O at 1.99 to 2.08 Å, where La had 7 O at 2.37 to 2.73 Å (of which 3 O are now 2.72 to 3.80 Å away), and lies 1.0 Å off the site, and one O atom has moved 1.9 Å off its site, and two O have formed a bond of 1.50 Å. At a charge of +3, with one unpaired electron and 77% of the atoms' spin on two O, it has 4 O at 1.98 to 2.08 Å, where La had 7 O at 2.37 to 2.73 Å (of which 3 O are now 2.65 to 3.83 Å away), and lies 1.0 Å off the site, and one O atom has moved 1.9 Å off its site, and two O have formed a bond of 1.38 Å.", "At a charge of +4 it or the atoms near it can rearrange, but the best such structure that was found misses being stable by 0.62 eV where it comes nearest: it has 6 O at 2.03 to 2.11 Å, where La had 7 O at 2.37 to 2.73 Å (of which 1 O is now 2.70 Å away), and lies 0.4 Å off the site, and one O atom has moved 1.1 Å towards the defect's site, and two O have formed a bond of 1.44 Å.", "At a charge of 0 the defect can capture an electron from the conduction-band bottom, which frees 3.38 eV. The atoms then move, by 2.7 amu^½ Å in mass-weighted distance, and give 1.25 eV to phonons, so the emission peaks at 2.13 eV. Of that relaxation, 0.36 eV is the correction for the cell's size, mostly for the ions' polarisation beyond it. The motion and its forces are only those within the cell. By the forces that set off that motion, the phonons' mean energy is 63 meV, and so the Huang–Rhys factor is 20. That makes the band 0.66 eV wide at half its height in the cold, and 0.72 eV at 300 K. The two states' parabolas cross 0.91 eV up, which is the classical barrier to capture without light. Any error in HSE06's gap passes into these energies. This capture is at the level (0/−1), 1.91 eV above the valence-band top and 3.38 eV below the conduction-band bottom. That isn't among the levels above, since the state at a charge of −1 misses being stable by 0.12 eV where it comes nearest. In that state, with one unpaired electron and 57% of the atoms' spin on one Ag and one O, it has 4 O at 2.08 to 2.31 Å, where La had 7 O at 2.37 to 2.73 Å (of which 3 O are now 3.31 to 3.68 Å away), and lies 0.9 Å off the site. Stiff modes rule the phonons' mean energy, so the Huang–Rhys factor is a lower bound. This isn't the light of a transition within Ag's own d or f shells, which wasn't calculated. In our tests in GaN, this method's emission peaks were 0.15 to 0.9 eV too low.", "Where Ag has a partly filled d or f shell, its levels are less sure, since r²SCAN misplaces such a shell. Much of the conduction-band bottom lies on La, whose 4f levels r²SCAN misplaces, so the defect's levels are less sure than usual.", "At a charge of +3 the last hole lies on the host, is repelled by the defect, and is bound by less than the valence-band top moves from r²SCAN to HSE06, so that charge isn't counted. Whether a charge more positive than +2 is stable isn't known, since that turns on an energy that this method can't give.", "These numbers aren't settled, and are only for information. With the Fermi level at the valence-band top, the formation energy came out at −0.19 eV at a charge of +4 and −0.81 eV at +3. Counted from the valence-band top, the runs put the level (+3/+2) at 0.68 eV.", "O₂ is taken as no richer than at 1000 K and 1 bar, and all else is at 0 K. With the Fermi level less than 0.07 eV above the valence-band top, or less than 2.38 eV below the conduction-band bottom, its energy is below zero, so it would form until it had pushed the Fermi level back.", "The level (−2/−4) lies inside r²SCAN's own conduction band, and would leave the gap if it moved with that edge to HSE06's. Each charge's spin was chosen at a k-point that splits degenerate levels, and in PBEsol unless another came close there, so a higher one may be the true one. Only the nearest neighbours are listed, so longer bonds may be left out. HSE06 often makes so wide a gap too narrow, by a few tenths of an eV or, in the widest, by over 2 eV, so levels may lie further from one edge or both than is given, and one just inside the true gap may be missed. The edges' error also passes into the formation energies of charged states, and of those with a shallow or localised carrier.", "The functionals r²SCAN, HSE06 and DD-RSH-CAM agree that this defect can turn positive (a donor level) or negative (an acceptor level), but not on its charges: in r²SCAN and HSE06 it is stable at a charge of +2, 0, −2 and −4; in DD-RSH-CAM at +2, +1, −2 and −4. A level counts here however deep it is, and needn't dope the crystal. Further charges may be stable in each. Of the levels that can be compared, (−2/−4) differs most: r²SCAN, HSE06 and DD-RSH-CAM put it 93%, 94% and 90% of the way up their gaps, and differ by 4% of the gap. These results aren't independent: each hybrid starts from r²SCAN's structures and spins and tries no other charge, and r²SCAN takes HSE06's band edges.", "Across a series of dopants on La's site in this crystal, r²SCAN and HSE06 mostly agree on the trend of the levels that both give as values. Among 10 dopants, 46 pairs of those levels have the same charges and lie at least 5% of the gap apart in some functional, and both put 45 of these pairs in the same order. That leaves out any level that one of them doesn't settle, on which they may agree less. On whether a dopant can turn positive, negative, both or neither anywhere in the gap, they agree for 9 of the 9 whose stable charges both give. DD-RSH-CAM has too few of those levels to be compared."]}, "run_times": {"this_property": ["Our DFT code, r²SCAN single point (5 atoms, 144 k-points): 5 s on 4 vCPUs (AMD EPYC).", "Our DFT code, HSE06 single point with band energies (5 atoms, 75 k-points, bands at 7 k-points): 27 s on 16 vCPUs (AMD EPYC).", "Our DFT code, r²SCAN single point with band energies (5 atoms, 288 k-points, bands at 4 k-points): 5 s on 4 vCPUs (AMD EPYC).", "Our DFT code, r²SCAN DFPT Γ-point phonons, permittivity and Born charges with their ground state (5 atoms, 144 k-points, further k-points of its own for the field's response): 17 s on 4 vCPUs (AMD EPYC).", "pydefect, finite-size charge corrections, 64 runs: 2 to 5 s each on 4 vCPUs, summing to 2.8 min.", "Its runs, timed or not, include those on the perfect crystal, and any on an element, but not those behind its hull of competing phases."]}}